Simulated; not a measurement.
{"formula": "BaSrMgTeO6", "space_group": "F-43m", "property": "lattice thermal conductivity", "of": {"temperature_K": 300}, "method": {"name": "the phonons' Boltzmann equation with three-phonon, four-phonon and isotope scattering, and wave-like tunnelling between branches, on forces from r²SCAN", "program": "The DFT code, phono3py 4.13 and FourPhonon 1.3, with our own scripts for the force constants", "known_error": "In our test of r²SCAN near 300 K on 44 crystals that are bonded in three dimensions, it lay typically 13% above single crystals' measured values and 50% above polycrystals', and one in ten was off by a factor of 2."}, "notes": ["Ba and Sr are ordered here on sites with like surroundings, over which a real sample may mix them at random. The conductivity is the ordered model's. Scattering by disorder is left out, so the disordered alloy's may be several times lower, above all where it mixes unlike masses.", "The conductivity is a mean over directions, for the perfect lattice as it is at 0 K, whether or not that survives to this temperature.", "The force constants were fitted to the forces in 68 randomly displaced supercells, with Born charges found by perturbation theory with r²SCAN.", "The strongest bonds set the cubic forces' share, which says little of a loosely held atom.", "The carriers' medians are weighted by the heat that each mode carries, and that of the free path needn't be the product of the other two. These medians follow whichever modes still carry the heat, so more scattering can raise them.", "Branches are counted from the lowest at each wavevector.", "The phonons' mesh has 729 wavevectors, and a listed mode's share of the heat is that of all its equivalent wavevectors together. The modes nearest Γ also stand for the longer waves that the mesh misses, so their shares, and those of the lowest frequencies, depend on the mesh. The four-phonon rates are sampled at random, so the lifetime and share of a mode that is scattered mostly that way can be far off.", "Tunnelling between branches is in the conductivity, and is left out of the shares of the heat and of the medians.", "Wavevectors q are in the reciprocal axes of the conventional cell.", "The values leave out spin–orbit coupling.", "The remaining notes are on the crystal's structure and ground state.", "The gap in r²SCAN is typically 20 to 30% too narrow, by our tests."], "structure": {"cell": {"a": 8.035}, "sites": [["Ba", "4a", 0, 0, 0], ["Sr", "4b", 0.5, 0.5, 0.5], ["Mg", "4c", 0.25, 0.25, 0.25], ["Te", "4d", 0.75, 0.75, 0.75], ["O", "24g", 0.5102, 0.25, 0.25]], "relaxed_in": "r²SCAN", "starting_structure": "a calculated one from the Materials Project"}, "values": {"conductivity_W_per_m_K": 2.4, "isotopically_pure_conductivity_W_per_m_K": 2.4, "conductivity_in_100_nm_grains_W_per_m_K": 2.2, "frequency_below_which_heat_is_carried_in_100_nm_grains_cm-1": {"50%": 100, "90%": 329}, "percent_of_heat_by_the_lowest_three_branches_in_100_nm_grains": 44, "lattice_thermal_diffusivity_mm2_per_s": 0.95, "isochoric_heat_capacity_MJ_per_m3_K": 2.53, "heat_carriers": {"median_free_path_nm": 4.3, "median_speed_km_per_s": 2.9, "median_lifetime_ps": 2.0, "percent_of_heat_capacity_that_carries_half_the_heat": 2.7}, "frequency_below_which_heat_is_carried_cm-1": {"50%": 89, "90%": 324}, "percent_of_heat_by_frequency_cm-1": {"0 to 50": 14, "50 to 100": 41, "100 to 150": 21, "150 to 200": 11, "200 to 250": 0, "250 to 300": 2, "300 to 350": 5, "350 to 400": 1, "400 to 450": 2, "450 to 500": 0, "over 500": 5}, "percent_of_heat_by_branch": {"1": 18, "2": 22, "3": 9, "4": 6, "5": 2, "6": 5, "7 to 30": 38}, "modes_that_carry_the_most_heat": [{"branch": 2, "at": "q = (1/3, 1/9, 1/9)", "equivalent_wavevectors": 24, "frequency_cm-1": 54, "speed_km_per_s": 3.2, "lifetime_ps": 8.8, "percent_of_heat": 6.1}, {"branch": 3, "at": "q = (1/9, 1/9, 1/9)", "equivalent_wavevectors": 8, "frequency_cm-1": 52, "speed_km_per_s": 6.3, "lifetime_ps": 4.8, "percent_of_heat": 5.8}, {"branch": 4, "at": "q = (1/3, 1/9, 1/9)", "equivalent_wavevectors": 24, "frequency_cm-1": 89, "speed_km_per_s": 4.7, "lifetime_ps": 2.8, "percent_of_heat": 4.0}, {"branch": 2, "at": "q = (2/9, 2/9, 0)", "equivalent_wavevectors": 12, "frequency_cm-1": 51, "speed_km_per_s": 3.5, "lifetime_ps": 6.6, "percent_of_heat": 3.0}, {"branch": 1, "at": "q = (1/9, 1/9, 1/9)", "equivalent_wavevectors": 8, "frequency_cm-1": 28, "speed_km_per_s": 3.2, "lifetime_ps": 8.7, "percent_of_heat": 2.9}, {"branch": 2, "at": "q = (1/9, 1/9, 1/9)", "equivalent_wavevectors": 8, "frequency_cm-1": 28, "speed_km_per_s": 3.2, "lifetime_ps": 8.7, "percent_of_heat": 2.9}, {"branch": 2, "at": "q = (2/9, 0, 0)", "equivalent_wavevectors": 6, "frequency_cm-1": 36, "speed_km_per_s": 3.6, "lifetime_ps": 9.8, "percent_of_heat": 2.8}, {"branch": 1, "at": "q = (2/9, 0, 0)", "equivalent_wavevectors": 6, "frequency_cm-1": 36, "speed_km_per_s": 3.6, "lifetime_ps": 9.8, "percent_of_heat": 2.8}], "heat_capacity_weighted_anharmonic_linewidth_percent_of_frequency": 3.3, "that_linewidth_without_four_phonon_scattering_percent": 2.0, "cubic_forces_at_classical_thermal_displacements_percent_of_harmonic": 13, "four_phonon_percent_of_heat_carrying_phonons_scattering": 41, "tunnelling_percent_of_conductivity": 14}, "ground_state": {"method": "r²SCAN", "program": "dft", "energy_above_hull_meV_per_atom": 11, "magnetic_order": "none"}, "notes_on_the_results": {"notes": ["The conductivity would be 126% higher without four-phonon scattering, and 2% lower in the relaxation-time approximation. The rise without four-phonon scattering is more than those collisions' share suggests, partly since it rests on modes with little other scattering, which are sampled coarsely.", "Our own correction for the longest sound waves, which phono3py's mesh samples poorly, gives 9% of the conductivity.", "The grains' walls are taken to scatter every phonon. The conductivity in grains includes 0.33 W/(m K) of tunnelling, which was calculated again with the walls' scattering added to the modes' widths.", "Tunnelling isn't calculated again for the mean values without four-phonon scattering and with one isotope of each element, but is held at 0.33 W/(m K).", "By the fitted force constants, the lowest optical mode at Γ is 49 cm⁻¹, with 100% of its kinetic energy on O; and the lowest mode of the waves that double the cell, at L, is 85 cm⁻¹, moving the atoms mostly across the wavevector, with 32% of its kinetic energy on Ba, 29% on Sr, 20% on Te and 19% on O. A mode can be low because its atoms are heavy, so these shares needn't show which atom is held most loosely.", "A separate calculation of its harmonic spectrum, by frozen waves, found no imaginary mode at its own wavevectors."]}, "run_times": {"this_property": ["Drawing of randomly displaced supercells: 1 s on 4 vCPUs (Intel Xeon).", "r²SCAN single point, 52 runs: from 10 s (30 atoms, 9 k-points) to 24 s (40 atoms, 12 k-points) on 4 vCPUs (AMD EPYC), summing to 14 min.", "r²SCAN single point, 20 runs (50 atoms): from 6 s (9 k-points) to 12 s (12 k-points) on 16 vCPUs (AMD EPYC), summing to 3.0 min.", "r²SCAN DFPT permittivity and Born charges with their ground state (10 atoms, 4×4×4 k-mesh, further k-points of its own for the field's response): 18 s on 4 vCPUs (AMD EPYC).", "phono3py and FourPhonon, phonon Boltzmann transport with three-phonon scattering and randomly sampled four-phonon processes, after a fit of force constants to given forces (10 atoms, 729 three-phonon q-points): 73 s on 16 vCPUs (AMD EPYC).", "Together these used 2.1 vCPU-hours."]}}